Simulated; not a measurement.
{"formula": "FrBaAsSe4", "space_group": "P2_1/m", "property": "electric field gradients and quadrupole couplings", "method": {"name": "r²SCAN+rVV10", "program": "dft", "known_error": "In our tests on 74 crystals, 83 quadrupole couplings of various elements lay typically 10% from the measured ones, and within 25% four times in five, though small ones can be far off."}, "notes": ["The gradients are for atoms at rest. Vzz is the tensor's principal value of largest size. A coupling is the size of eQVzz/h, for the isotope's tabulated quadrupole moment Q (Stone, IAEA, INDC(NDS)-0833, 2021). A site's number counts its element's sites in the structure's order.", "We haven't compared a gradient at Fr with measurement, so the known error doesn't cover it.", "The values leave out spin–orbit coupling.", "The remaining notes are on the crystal's structure and ground state.", "Nearly all the compounds of Fr from which the hull is built are copies of like elements' compounds, so a missing competing phase is likelier than usual.", "The gap in r²SCAN+rVV10 is typically 20 to 30% too narrow, by our tests."], "structure": {"cell": {"a": 6.828, "b": 7.269, "c": 10.314, "beta": 110.74}, "sites": [["Fr", "2e", 0.1832, 0.25, 0.4114], ["Ba", "2e", 0.2826, 0.25, 0.9659], ["As", "2e", 0.6665, 0.25, 0.7932], ["Se", "2e", 0.8401, 0.25, 0.0346], ["Se", "2e", 0.8899, 0.25, 0.6716], ["Se", "4f", 0.4555, 0.509, 0.7475]], "relaxed_in": "r²SCAN+rVV10", "starting_structure": "a guess, made by putting other elements into another crystal's structure, with its cell estimated from like compounds, by learned potentials and a fit to DFT's volumes"}, "values": {"sites": {"Fr": {"Vzz_1e21_V_per_m2": -15.7, "asymmetry": 0.56}, "Ba": {"Vzz_1e21_V_per_m2": -6.85, "asymmetry": 0.28, "isotope": "137Ba", "quadrupole_coupling_size_MHz": 39.1, "highest_NQR_line_MHz": 19.8}, "As": {"Vzz_1e21_V_per_m2": 2.73, "asymmetry": 0.45, "Vzz_axis": "towards a neighbouring Se", "isotope": "75As", "quadrupole_coupling_size_MHz": 20.5, "highest_NQR_line_MHz": 10.6}, "Se1": {"Vzz_1e21_V_per_m2": 47.0, "asymmetry": 0.05}, "Se2": {"Vzz_1e21_V_per_m2": 52.8, "asymmetry": 0.07}, "Se3": {"Vzz_1e21_V_per_m2": 50.3, "asymmetry": 0.02}}}, "ground_state": {"method": "r²SCAN+rVV10", "program": "dft", "energy_above_hull_meV_per_atom": 0, "magnetic_order": "none"}, "notes_on_the_results": {"notes": ["By Löwdin's projections, As's p orbital along the axis of Vzz holds 0.96 electrons, and the two across it 0.96 each on average. These counts move charge from anions to cations, so they compare only between sites with like neighbours, and to about 0.03 electron. In our tests an imbalance of under 0.2 electron followed the gradient poorly."]}, "run_times": {"this_property": ["r²SCAN+rVV10 single point with electric field gradients (14 atoms, 90 k-points): 41 s on 16 vCPUs (Intel Xeon).", "r²SCAN+rVV10 single point (14 atoms, 90 k-points): 29 s on 16 vCPUs (Intel Xeon).", "Together these used 19 vCPU-minutes."]}}